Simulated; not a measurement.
{"formula": "YZnAsO", "space_group": "P4/nmm", "property": "vacancy", "of": {"defect": "O vacancy", "charge": 0}, "method": {"name": "r²SCAN supercell, relaxed in a fixed cell", "program": "dft", "known_error": "In 25 pure metals the vacancy's energy was 0.3 eV from the measured one on average and up to 1.1 eV off, and O's in twelve oxides 0.8 eV and up to 1.9; no alloy or metallic compound was checked, and of magnetic compounds only two oxides, whose O vacancies were 0.3 and 0.9 eV too high."}, "notes": ["It is in a supercell of 64 atoms that repeats every 11.1 Å.", "In the compound the chemical potential of O is at most its element's, and wherever it is lower, the vacancy costs less by as much.", "Only the neutral defect was calculated, though in a crystal with a gap a charged one may cost less.", "The remaining notes are on the crystal's structure and ground state.", "The gap in r²SCAN is typically 20 to 30% too narrow, by our tests."], "values": {"formation_energy_with_its_atom_put_in_its_element_eV": 6.66, "the_same_with_no_atom_moved_eV": 6.75, "element_as": "O₂ molecules", "change_of_net_moment_muB": 0.0}, "structure": {"origin_choice": 2, "cell": {"a": 3.938, "c": 8.88}, "sites": [["Y", "2c", 0.25, 0.25, 0.3783], ["Zn", "2a", 0.75, 0.25, 0], ["As", "2c", 0.25, 0.25, 0.8197], ["O", "2b", 0.75, 0.25, 0.5]], "relaxed_in": "r²SCAN", "starting_structure": "a calculated one from the Materials Project"}, "ground_state": {"method": "r²SCAN", "program": "dft", "energy_above_hull_meV_per_atom": 0, "magnetic_order": "none"}, "notes_on_the_results": {"notes": ["Relaxing moves the nearest atoms: 4 Y by 0.04 Å outwards.", "The crystal's gap in r²SCAN is 1.61 eV, and the vacancy leaves 2.0 electrons in it, about 0.7 eV above the valence band.", "A learned potential (PET-OMat) gave DFT its first guess, and found no other low minimum by pushing the atoms around this vacancy."]}, "run_times": {"this_property": ["The learned potential PET-OMat, relaxations of a supercell with a vacancy (63 atoms, 1 defect position): 28 s on 16 vCPUs (AMD EPYC).", "r²SCAN relaxation in a fixed cell, 2 runs (2×2×2 k-mesh): 16 s (64 atoms, 4 steps) and 18 s (63 atoms, 5 steps) on 16 vCPUs (AMD EPYC).", "r²SCAN single point, 3 runs (63 atoms): from 18 s (16 k-points) to 37 s (2×2×2 k-mesh, spin-polarised) on 16 vCPUs (AMD EPYC), summing to 75 s.", "r²SCAN single point, 2 runs: 5 s (8 atoms, 128 k-points) and 33 s (63 atoms, 2×2×2 k-mesh) on 4 vCPUs (AMD EPYC).", "r²SCAN single point (8 atoms, 64 k-points): 6 s on 4 vCPUs (AMD EPYC).", "Together these used 39 vCPU-minutes.", "Its runs, timed or not, include those on the perfect crystal, but not any shared ones behind its element's energy."]}}